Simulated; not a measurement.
{"formula": "K3Os(SO2)(CN)4·H2O", "space_group": "P-1", "property": "surface energy and band edges", "of": {"face": "(0 1 0)", "termination": "ONH, with H at 0.27 Å beneath it as cut"}, "method": {"name": "r²SCAN+rVV10 on a slab, with HSE06 for the band edges that are marked so", "program": "dft", "known_error": "In our tests on ten faces, ionisation energies were on average 0.4 eV off in HSE06 and 0.8 in r²SCAN, and up to 1.1 and 1.7 too low (MgO), and seven faces' affinities 0.3 and 0.4 eV off on average, and up to 0.9 and 1.2; the surface energy is untested."}, "notes": ["The cut breaks 6.3 K–N (2.85 to 2.86 Å) and 3.2 K–O (2.72 Å) bonds per nm², besides 3.2 K–O (3.15 Å) contacts, for the two new faces together.", "The slab is bare and stoichiometric. A learned potential (PET-OMat) chose its cut and starting positions, from which r²SCAN+rVV10 relaxed it, with its middle held. A reconstruction may have been missed.", "The values leave out spin–orbit coupling.", "The remaining notes are on the crystal's structure and ground state.", "The gap in r²SCAN+rVV10 is typically 20 to 30% too narrow, by our tests."], "values": {"surface_energy_J_per_m2": 0.24, "ionisation_energy_eV": 5.71, "electron_affinity_eV": 3.07, "ionisation_energy_hse06_eV": 6.22, "electron_affinity_hse06_eV": 2.77, "gap_at_face_eV": 2.64, "tensile_surface_stress_averaged_over_directions_N_per_m": 0.1, "outer_atoms_move_out_from_slab_middle_A": {"N": 0.18, "H": 0.07, "O": -0.43}}, "structure": {"cell": {"a": 7.863, "b": 8.732, "c": 8.913, "alpha": 84.56, "beta": 64.25, "gamma": 82.69}, "sites": [["K", "2i", -0.0001, 0.2478, 0.0831], ["K", "2i", 0.2213, 0.3813, 0.5702], ["K", "2i", 0.239, 0.8551, 0.4392], ["Os", "2i", 0.4932, 0.3411, 0.0587], ["C", "2i", 0.2888, 0.2208, 0.2342], ["C", "2i", 0.3195, 0.8476, 0.0013], ["C", "2i", 0.4159, 0.6301, 0.7637], ["C", "2i", 0.4146, 0.2834, 0.885], ["O", "2i", 0.081, 0.5349, 0.1237], ["O", "2i", 0.1706, 0.0439, 0.6894], ["O", "2i", 0.1898, 0.5912, 0.3275], ["N", "2i", 0.1576, 0.1656, 0.3378], ["N", "2i", 0.1956, 0.9459, 0.0443], ["N", "2i", 0.3602, 0.6337, 0.6611], ["N", "2i", 0.3749, 0.237, 0.7868], ["H", "2i", 0.0424, 0.0517, 0.7794], ["H", "2i", 0.2488, 0.0811, 0.7355], ["S", "2i", 0.2511, 0.5435, 0.1542]], "relaxed_in": "r²SCAN+rVV10", "starting_structure": "a measured one from the Crystallography Open Database", "slab": {"atoms": 108, "thickness_A": 26.0, "surface_cell": {"a": 7.86, "b": 8.91, "gamma": 115.7}}}, "ground_state": {"method": "r²SCAN+rVV10", "program": "dft", "energy_above_hull_meV_per_atom": 159, "magnetic_order": "none"}, "notes_on_the_results": {"notes": ["Another cut of this face gives 0.22 J/m²."]}, "run_times": {"this_property": ["The learned potential PET-OMat, first guess at the structure, which DFT may not use (36 atoms): 19 s on 4 vCPUs (AMD EPYC).", "The learned potential PET-OMat, screening and relaxations of candidate slabs, 4 runs: from 2.8 min (at most 128 atoms, 1 face) to 14 min (at most 128 atoms, 14 faces) on 16 vCPUs (Intel Xeon), summing to 29 min.", "r²SCAN+rVV10 relaxation in a fixed cell, 10 runs (cell with vacuum): from 25 s (72 atoms, 6 k-points, 6 steps) to 96 s (72 atoms, 4 k-points, 8 steps) on 16 vCPUs, summing to 9.6 min.", "r²SCAN+rVV10 single point, 18 runs: from 7 s (36 atoms, 3×3×3 k-mesh) to 86 s (108 atoms, 9 k-points, cell with vacuum) on 16 vCPUs, summing to 12 min.", "r²SCAN+rVV10 single point with band energies, 7 runs: from 7 s (36 atoms, 3×3×3 k-mesh, bands at 1 k-point) to 3.4 min (108 atoms, 9 k-points, bands at 20 k-points, cell with vacuum) on 16 vCPUs, summing to 11 min.", "HSE06 single point with band energies (36 atoms, 3×3×3 k-mesh, bands at 3 k-points): 40 s on 32 vCPUs (Intel Xeon).", "HSE06 single point, 5 runs (72 atoms, 4 k-points, cell with vacuum): 89 s to 2.9 min each on 16 vCPUs (Intel Xeon), summing to 9.9 min.", "Together these used 19 vCPU-hours.", "These runs were for 5 cuts of its faces together."]}}